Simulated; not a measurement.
{"formula": "LaMgGa", "space_group": "P-62m", "property": "relaxed structure and formation energy", "method": {"name": "r²SCAN", "program": "dft", "known_error": "On alloys and other crystals with few anions or none in our tests, it missed measured formation enthalpies by 0.05 eV per atom and volumes by 1.5% on average."}, "notes": ["A learned potential took the relaxation's first steps, and DFT finished it. No distortion of lower symmetry was looked for, except any that an order of spins or orbitals brings, so the crystal may be unstable against one.", "The hull is built from a list of measured and predicted phases of these elements, in the same method. Most of those were relaxed by a learned potential and then loosely by DFT, which in a few left the potential's cell as it was.", "The states at the Fermi level are averaged over about 0.1 eV.", "A label such as Ga1 counts that element's sites, in the structure's order.", "The formation energy is relative to double hcp La, hcp Mg and α-Ga."], "values": {"formation_energy_eV_per_atom": -0.548, "energy_above_hull_meV_per_atom": 0, "cohesive_energy_eV_per_atom": 3.38, "band_gap_eV": 0.0, "states_at_fermi_level_per_eV_per_atom": 0.15, "unenhanced_sommerfeld_coefficient_mJ_per_K2_per_mol_of_atoms": 0.35, "density_g_per_cm3": 5.03, "volume_Å3_per_atom": 25.61, "magnetic_order": "none", "dimensions_of_bonding": 3, "is_polar": false, "nearest_neighbours_Å": {"Mg–Ga": 2.94, "La–Ga": 3.21}, "neighbours": {"La": "5 Ga (1 at 3.21 and 4 at 3.24 Å), 6 Mg (2 at 3.44 and 4 at 3.63 Å) and 4 La at 3.92 Å", "Mg": "4 Ga (2 at 2.94 and 2 at 2.95 Å), 2 Mg at 3.16 Å and 6 La (2 at 3.44 and 4 at 3.63 Å)", "Ga1": "6 Mg at 2.95 Å and 3 La at 3.21 Å", "Ga2": "3 Mg at 2.94 Å and 6 La at 3.24 Å"}, "lowest_mixture_of_other_formulas": [{"formula": "La3Mg4Ga4", "space_group": "Immm", "share_of_atoms": 0.524, "formation_energy_eV_per_atom": -0.528, "structure_is_from": "Alexandria"}, {"formula": "LaGa", "space_group": "Cmcm", "share_of_atoms": 0.286, "formation_energy_eV_per_atom": -0.69, "structure_is_from": "the Materials Project"}, {"formula": "LaMg3", "space_group": "Fm-3m", "share_of_atoms": 0.191, "formation_energy_eV_per_atom": -0.152, "structure_is_from": "the Materials Project"}], "energy_above_that_mixture_meV_per_atom": -45}, "measured": ["Measured at an unlisted temperature: a = 7.602 Å and c = 4.596 Å (Zeitschrift für Naturforschung B 58, 827, 2003; COD 7222781). The relaxed volume is 0.2% larger. In the measured cell, the relaxed fractional coordinates put every atom within 0.02 Å of its measured place.", "Measured: volume 25.56 Å³/atom (diffraction)."], "structure": {"cell": {"a": 7.584, "c": 4.628}, "sites": [["La", "3f", 0.4236, 0, 0], ["Mg", "3g", 0.7591, 0, 0.5], ["Ga", "1a", 0, 0, 0], ["Ga", "2d", "1/3", "2/3", 0.5]], "relaxed_in": "r²SCAN", "before_relaxation": {"source": "a measured one from the Crystallography Open Database", "space_group": "P-62m", "cell": {"a": 7.602, "c": 4.596}, "sites": [["La", "3f", 0.4217, 0, 0], ["Mg", "3g", 0.7585, 0, 0.5], ["Ga", "1a", 0, 0, 0], ["Ga", "2d", "1/3", "2/3", 0.5]]}}, "notes_on_the_results": {"notes": ["Learned potentials relaxed some other structures of this formula and put them higher, and DFT didn't calculate them. The nearest is in space group P6_3/mmc, and is estimated to lie about 60 meV per atom higher.", "The relaxed crystal is itself among the listed phases, one from the Materials Project, and the Materials Project or the COD lists a sample in its space group.", "No lower state came from starting with parallel spins.", "It has no gap, as the valence and conduction bands overlap, by at least 0.36 eV."]}, "run_times": {"relaxation_and_ground_state": ["r²SCAN single point, 5 runs (9 atoms): from 8 s (200 k-points, light settings) to 40 s (200 k-points, spin-polarised, light settings) on 4 vCPUs (AMD EPYC), summing to 1.8 min.", "r²SCAN relaxation (9 atoms, 200 k-points, 5 steps): 96 s on 4 vCPUs (Intel Xeon).", "r²SCAN single point with band energies, 2 runs (9 atoms, 243 k-points): 12 s (bands at 108 k-points) and 19 s (bands at 298 k-points) on 16 vCPUs (AMD EPYC).", "r²SCAN single point with band energies, 2 runs (9 atoms, 243 k-points): 13 s (bands at 8 k-points) and 16 s (bands at 25 k-points) on 4 vCPUs (AMD EPYC).", "Together these used 24 vCPU-minutes."]}}